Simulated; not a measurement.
{"formula": "CoSi2", "space_group": "Fm-3m", "property": "sound speeds, the Debye temperature, and rough estimates of the thermal conductivity", "method": {"name": "Christoffel's equation for sound, starting from the crystal as relaxed in BEEF-vdW", "program": "VASP 6.6.1", "run_in": "BEEF-vdW", "by_quantity": ["Debye temperature, longitudinal speed of sound, transverse speed of sound: BEEF-vdW, from the elastic constants"], "in_general": "The elastic constants, from strained cells in the ground state's own method, give the speeds and the Debye temperature. Cahill's model gives the conductivity of a glass, and Slack's formula a rough one for the crystal, with no scattering calculated and the anharmonicity guessed from Poisson's ratio. In our test on 51 measured crystals, with r²SCAN's elastic constants, Slack's was typically off by a factor of 2.6, either way. The ground state's own program gives the stresses. Our own scripts fit the elastic constants to them, and apply the published formulas."}, "structure": {"cell": {"a": 5.361}, "sites": [["Co", "4a", 0, 0, 0], ["Si", "8c", 0.25, 0.25, 0.25]], "relaxed_in": "BEEF-vdW", "starting_structure": "a measured one from the Crystallography Open Database"}, "values": {"longitudinal_sound_speed_of_a_polycrystal_in_km/s": 7.3, "shear_sound_speed_of_a_polycrystal_in_km/s": 3.63, "Debye_mean_of_the_sound_speeds_in_km/s": 4.04, "highest_sound_speed_in_any_direction_in_km/s": 7.7, "lowest_sound_speed_in_any_direction_in_km/s": 2.92, "acoustic_impedance_of_a_polycrystal_in_MRayl": 36.2, "Debye_temperature_from_the_elastic_constants_in_K": 513, "least_lattice_thermal_conductivity_at_300_K_by_Cahill's_model_in_W/(m_K)": 1.19, "lattice_thermal_conductivity_at_300_K_by_Slack's_formula_in_W/(m_K)": null}, "notes_on_the_results": {"notes": ["Sound, from the elastic constants by VASP's BEEF-vdW: in a polycrystal 7.30 km/s lengthwise and 3.63 in shear, from a bulk modulus of 178 GPa, a shear modulus of 65.2 GPa and a density of 4.96 g/cm³. Its acoustic impedance is 36.2 MRayl.", "The three waves' speeds in km/s are 6.87, 4.19 and 4.19 along a. Over all directions they range from 2.92 to 7.70.", "Debye temperature: 513 K, from a mean speed of 4.04 km/s, which is over the single crystal's directions and weights the slowest waves most.", "Cahill's model gives 1.19 W/(m K) at 300 K for the conductivity that its lattice would have as a glass, which is roughly the least that it could have.", "In BEEF-vdW it is a metal, whose electrons carry and scatter heat, so Slack's estimate is left out."]}, "run_times": {"this_calculation": ["The learned potential PET-OMat, finite-difference Hessian to precondition DFT's relaxation, 2 runs (3 atoms): 10 s each on 4 vCPUs (AMD EPYC).", "VASP, BEEF-vdW relaxation in a fixed cell for the elastic constants, 2 runs (3 atoms, 19×19×19 k-mesh, 3 steps): 2.5 to 5.2 min each on 16 vCPUs.", "Together these used 2.1 vCPU-hours."]}}